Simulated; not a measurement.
{"formula": "UO2Br", "space_group": "Cmcm", "property": "one free layer's structure and bands, and the energy to peel it off the crystal", "method": {"name": "r²SCAN+rVV10, with HSE06 for the gap that is marked so", "program": "dft", "known_error": "Layers with moments or a Hubbard U are all but untested against measurement, and in our tests of r²SCAN+rVV10 on others its exfoliation energies lay within the wide scatter of measurements for three crystals and 35% under the one measurement for a fourth, the gaps of 11 monolayers were on average a fifth narrower than tunnelling spectra give on a substrate (which itself narrows them), and the ionisation energies of three dichalcogenides were within 0.15 eV of the usual values on a substrate, so that with the narrow gaps their affinities came out 0.4 to 0.6 eV too large, while wide-gap BN's ionisation energy was 1.5 eV too small. Those tests were all without HSE06."}, "notes": ["The gap is called direct or indirect in the zone of the layer's magnetic cell.", "Here k is in the reciprocal vectors of the layer's cell.", "The f electrons may fill other orbitals in each run in HSE06 or with spin–orbit coupling, which isn't checked, so those gaps are less sure.", "The layer's other figures leave out spin–orbit coupling.", "The free layer keeps the order of spins that it has within the crystal, and no other was tried.", "The crystal's spins or orbitals distort it. The bulk structure given here averages that out, but the layer keeps it, and its strain and contacts are counted from the distorted crystal.", "The shortest contact between the crystal's layers is Br–Br.", "The layer was relaxed with about 14 Å of vacuum between its images, keeping its symmetry, and wasn't tested for distortions or unstable vibrations. Its cell is converged to about 0.3% by its stress, with any steps made between relaxations in fixed cells.", "The space group and the ground state are the bulk crystal's, as are the sizes of the errors in the later notes, though their warnings about the method hold for the layer too.", "The remaining notes are on the crystal's structure and ground state.", "A partly filled 5f shell has several states in r²SCAN, and a calculation can end in one that is up to 0.1 eV per atom above the lowest, with another gap and another ranking of the magnetic orders.", "The ground state's moments on uranium are the spins alone, without the orbital moments that spin–orbit coupling brings. The real moments on uranium, and their order, may be quite different, or they may vanish.", "r²SCAN puts the filled 5f levels of uranium too high and the empty ones too low, so the real gap may be much wider than r²SCAN's, as it was by 1.5 to 2 eV in our tests of three dioxides.", "With spin–orbit coupling a gap in r²SCAN+rVV10 is usually too narrow, so it needn't be nearer the real one than the gap without.", "r²SCAN+rVV10 can choose the wrong magnetic order, or give one to a crystal that really has none."], "caution": "Some of these results are doubtful; see the notes after them.", "values": {"exfoliation_energy_meV_per_Å2": 14.0, "exfoliation_energy_meV_per_atom": 29, "layer_band_gap_eV": 1.01, "layer_gap_is_direct": null, "layer_least_direct_gap_eV": 1.04, "layer_least_direct_gap_at": "a point near k = (0.08, 0.08)", "layer_band_gap_hse06_eV": 2.96, "layer_band_gap_with_spin_orbit_eV": 0.81, "layer_ionisation_energy_eV": 6.77, "layer_electron_affinity_eV": 5.75, "layer_magnetic_order": "antiferromagnetic", "layer_thickness_between_outermost_nuclei_Å": 7.49, "layer_strain_when_freed_percent": 0.0, "layer_spacing_in_the_crystal_Å": 10.08, "shortest_contact_between_layers_Å": 3.86}, "structure": {"free_layer": {"layer_group_in_its_standard_setting": "p2/m11", "cell": {"a": 5.739, "b": 5.739, "gamma": 91.59}, "columns": ["element", "x", "y", "height_Å", "moment_within_its_sphere_μB"], "atoms": [["U", 0.1168, 0.1168, -1.572, 0.87], ["U", 0.6168, 0.6168, -1.572, -0.87], ["U", 0.3832, 0.3832, 1.572, -0.87], ["U", 0.8832, 0.8832, 1.572, 0.87], ["O", 0.3702, 0.8702, -1.566, 0.0], ["O", 0.8702, 0.3702, -1.566, 0.0], ["O", 0.3749, 0.3749, -0.724, 0.03], ["O", 0.8749, 0.8749, -0.724, -0.03], ["O", 0.1251, 0.1251, 0.724, -0.03], ["O", 0.6251, 0.6251, 0.724, 0.03], ["O", 0.1298, 0.6298, 1.566, 0.0], ["O", 0.6298, 0.1298, 1.566, 0.0], ["Br", 0.3728, 0.3728, -3.747, 0.01], ["Br", 0.8728, 0.8728, -3.747, -0.01], ["Br", 0.1272, 0.1272, 3.747, -0.01], ["Br", 0.6272, 0.6272, 3.747, 0.01]], "relaxed_in": "r²SCAN+rVV10"}, "bulk_crystal": {"cell": {"a": 4.114, "b": 20.158, "c": 4.001}, "sites": [["U", "4c", 0, 0.078, 0.25], ["O", "4c", 0, 0.5778, 0.25], ["O", "4c", 0, 0.9641, 0.25], ["Br", "4c", 0, 0.8143, 0.25]], "relaxed_in": "r²SCAN+rVV10", "starting_structure": "a measured one from the Crystallography Open Database"}}, "ground_state": {"method": "r²SCAN+rVV10", "program": "dft", "energy_above_hull_meV_per_atom": 0, "magnetic_order": "antiferromagnetic"}, "notes_on_the_results": {"notes": ["The layer's gap comes out indirect, with its valence top at k = (0.5, −0.5) and its conduction bottom at a point near k = (0.13, 0.13), but by under 0.1 eV, too little for the method to settle.", "In HSE06, by the DFT code, at the same positions and without spin–orbit coupling, the layer's gap is 2.96 eV. The crystal's gap in HSE06 is 2.97 eV.", "In the DFT code's r²SCAN+rVV10, the layer's gap is 0.81 eV with spin–orbit coupling and 1.01 eV without. The run with the coupling was started with the spins along the layer's normal.", "The cell given is the layer's magnetic one, with 2 times the area of its chemical cell.", "Another pattern of opposed spins may be lower in the crystal.", "The layer keeps about the crystal's gap, which suggests that its f electrons fill the same orbitals. If they don't, the exfoliation energy may be far off.", "The remaining notes are on the crystal's structure and ground state.", "In its magnetic order, a distortion shifts atoms by up to 0.06 Å, which is averaged out in the structure that is given."]}, "run_times": {"this_property": ["r²SCAN+rVV10 single point, 5 runs (16 atoms, spin-polarised): from 46 s to 67 s (both of those: 48 k-points) on 16 vCPUs (AMD EPYC), summing to 4.3 min.", "r²SCAN+rVV10 relaxation in a fixed cell, 3 runs (16 atoms, 16 k-points, spin-polarised, cell with vacuum): from 2.0 min (4 steps) to 2.6 min (6 steps) on 16 vCPUs (AMD EPYC), summing to 7.0 min.", "r²SCAN+rVV10 single point with band energies, 5 runs (16 atoms, spin-polarised, cell with vacuum): from 53 s (16 k-points, bands at 30 k-points) to 70 s (16 k-points, bands at 41 k-points) on 16 vCPUs (AMD EPYC), summing to 4.9 min.", "HSE06 single point with band energies, 2 runs (16 atoms, 15 k-points, bands at 4 k-points, spin-polarised, cell with vacuum): 6.5 to 8.5 min each on 32 vCPUs (AMD EPYC).", "HSE06 single point with band energies, 2 runs (16 atoms, 24 k-points, bands at 3 k-points, spin-polarised): 7.1 to 7.6 min each on 16 vCPUs (AMD EPYC).", "PBEsol+U single point, 4 runs (16 atoms, spin-polarised): from 16 s (8 k-points) to 82 s (9 k-points, cell with vacuum) on 4 vCPUs (AMD EPYC), summing to 2.7 min.", "PBEsol+U search for the lowest filling of the orbitals, 2 runs (16 atoms, spin-polarised, light settings): 53 s (8 k-points) and 88 s (9 k-points, cell with vacuum) on 4 vCPUs (AMD EPYC).", "r²SCAN+rVV10+SOC single point with band energies, 2 runs (16 atoms, 15 k-points, cell with vacuum): 4.9 min (bands at 13 k-points) and 7.3 min (with a search for the band edges over many further k-points) on 16 vCPUs (AMD EPYC).", "Together these used 20 vCPU-hours."]}}